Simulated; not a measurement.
{"formula": "BiAlSeCl4", "space_group": "I-4", "property": "band gap", "method": {"name": "HSE06, without phonons or spin–orbit coupling, but for the values that name the coupling", "program": "dft", "known_error": "In our tests on 56 compounds of Tl, Pb or Bi, HSE06 without spin–orbit coupling missed the measured gap by 0.5 eV on average, and was usually too wide."}, "notes": ["The change that spin–orbit coupling makes to the gap is from HSE06 made self-consistent with it.", "In our tests on 16 gaps under 4 eV, HSE06 with the coupling was 0.2 eV narrower than measured on average, and it can be 1 eV narrower in an ionic crystal.", "Coordinates of k are in the reciprocal axes of the conventional cell."], "structure": {"cell": {"a": 11.931, "c": 11.15}, "sites": [["Bi", "8g", 0.061, 0.1589, 0.1206], ["Al", "8g", 0.0721, 0.3025, 0.4629], ["Se", "8g", 0.0561, 0.1483, 0.8679], ["Cl", "8g", 0.0519, 0.1359, 0.3873], ["Cl", "8g", 0.0848, 0.6326, 0.5191], ["Cl", "8g", 0.1073, 0.6515, 0.1818], ["Cl", "8g", 0.1822, 0.2999, 0.6158]], "relaxed_in": "r²SCAN+rVV10", "starting_structure": "a measured one from the Crystallography Open Database"}, "values": {"band_gap_eV": 3.42, "gap_type": "indirect, but nearly direct", "valence_top_at": "zone-boundary point k = (0.5, 0.5, 0)", "conduction_bottom_at": "zone-boundary point k = (0.5, 0, 0.5)", "least_direct_gap_eV": 3.44, "least_direct_gap_at": "zone-boundary point k = (0.5, 0.5, 0)", "band_gap_with_spin_orbit_eV": 2.16, "gap_type_with_spin_orbit": "indirect", "least_direct_gap_with_spin_orbit_eV": 2.19}, "ground_state": {"method": "r²SCAN+rVV10", "program": "dft", "energy_above_hull_meV_per_atom": 5, "band_gap_eV": 2.95, "band_gap_with_spin_orbit_eV": 1.73, "magnetic_order": "none"}, "run_times": {"this_property": ["HSE06 single point with band energies (28 atoms, 16 k-points, bands at 2 k-points): 74 s on 32 vCPUs (AMD EPYC).", "HSE06 single point with band energies (28 atoms, 4 k-points, bands at 2 k-points): 37 s on 16 vCPUs (AMD EPYC).", "HSE06+SOC single point with band energies (28 atoms, 4 k-points, bands at 2 k-points): 3.0 min on 32 vCPUs (AMD EPYC).", "Together these used 2.4 vCPU-hours."]}}